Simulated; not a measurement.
{"formula": "Rb2H2Te", "space_group": "C2/c", "property": "lattice thermal conductivity", "of": {"temperature_K": 300}, "method": {"name": "the phonons' Boltzmann equation by relaxation times, with three-phonon and isotope scattering, and wave-like tunnelling between branches, on forces from r²SCAN+rVV10", "program": "The DFT code and phono3py 4.13, with our own scripts for the force constants", "known_error": "In our tests near 300 K, some in PBEsol, crystals that were too anharmonic for this method or had imaginary modes came out at 0.3 to 4 times the measured value."}, "notes": ["The crystal is taken as perfectly ordered, and any mixing of its elements on one kind of site, as in a solid solution, would usually lower the conductivity, and greatly if their masses differ widely.", "Hydrogen's zero-point motion is large, and its effect on the force constants is left out.", "The values leave out spin–orbit coupling.", "The remaining notes are on the crystal's structure and ground state.", "The gap in r²SCAN+rVV10 is typically 20 to 30% too narrow, by our tests.", "With spin–orbit coupling a gap in r²SCAN+rVV10 is usually too narrow, so it needn't be nearer the real one than the gap without."], "caution": "Some of these results are doubtful; see the notes after them.", "structure": {"cell": {"a": 10.52, "b": 5.945, "c": 10.32, "beta": 110.76}, "sites": [["Rb", "8f", 0.1274, 0.2319, 0.1278], ["H", "8f", 0.2236, 0.294, 0.4835], ["Te", "4e", 0, 0.7278, 0.25]], "relaxed_in": "r²SCAN+rVV10", "starting_structure": "a calculated one from the Alexandria database"}, "values": {"conductivity_W_per_m_K": null}, "ground_state": {"method": "r²SCAN+rVV10", "program": "dft", "energy_above_hull_meV_per_atom": 0, "magnetic_order": "none"}, "notes_on_the_results": {"notes": ["The conductivity isn't settled, since the fitted force constants give imaginary phonons, among them one of 49i cm⁻¹ at Γ, with 99% of its kinetic energy on H, so the crystal is probably unstable at 0 K in this method.", "With the imaginary modes simply left out, phono3py gives 1.8 W/(m K) at 300 K, as a mean over directions, with principal values from 1.4 to 2.0. That is by relaxation times and tunnelling, and without four-phonon scattering. It may be far off, and counts as no value. In our test in DFT, five real crystals with modes of up to 110i cm⁻¹ came out at 0.3 to 1.9 times their measured conductivities.", "Its harmonic spectrum, by frozen waves, leaves it unsettled whether any mode is imaginary. The lowest came out at 47i cm⁻¹ at Γ."]}, "run_times": {"this_property": ["Drawing of randomly displaced supercells: 1 s on 4 vCPUs (Intel Xeon).", "r²SCAN+rVV10 single point, 136 runs: from 5 s (30 atoms, 2×2×2 k-mesh) to 37 s (50 atoms, 12 k-points) on 16 vCPUs (Intel Xeon), summing to 35 min.", "r²SCAN+rVV10 single point, 10 runs (30 atoms, 6 k-points): 15 to 21 s each on 4 vCPUs (Intel Xeon), summing to 2.9 min.", "r²SCAN DFPT permittivity and Born charges with their ground state (10 atoms, 32 k-points, further k-points of its own for the field's response): 19 s on 16 vCPUs (Intel Xeon).", "phono3py, harmonic phonons, after a fit of force constants to given forces (10 atoms, 1,078 q-points): 60 s on 16 vCPUs (AMD EPYC).", "phono3py, phonon Boltzmann transport by relaxation times with three-phonon scattering, after a fit of force constants to given forces (10 atoms, 1,078 q-points): 5.0 min on 16 vCPUs (AMD EPYC).", "Together these used 11 vCPU-hours."]}}